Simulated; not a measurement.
{"formula": "C18H14N8", "space_group": "P-1", "property": "electric field gradients and quadrupole couplings", "method": {"name": "r²SCAN+rVV10", "program": "dft", "known_error": "In our tests on 74 crystals, 83 quadrupole couplings of various elements lay typically 10% from the measured ones, and within 25% four times in five, though small ones can be far off."}, "notes": ["The gradients are for atoms at rest. Vzz is the tensor's principal value of largest size. A coupling is the size of eQVzz/h, for the isotope's tabulated quadrupole moment Q (Stone, IAEA, INDC(NDS)-0833, 2021). A site's number counts its element's sites in the structure's order.", "Our tests had no ²H, and no ¹⁴N in a molecule. Where water or a CH₃, NH₃ or NH₄ group turns, a measured coupling is an average, and can be far smaller.", "The remaining notes are on the crystal's structure and ground state.", "In a crystal of molecules, the gap in r²SCAN+rVV10 was typically 35 to 45% narrower than by G₀W₀ in our tests."], "caution": "Some of these results are doubtful; see the notes after them.", "values": {"sites": {"C1": {"Vzz_1e21_V_per_m2": -2.74, "asymmetry": 0.22}, "C2": {"Vzz_1e21_V_per_m2": 1.67, "asymmetry": 0.29}, "C3": {"Vzz_1e21_V_per_m2": -2.83, "asymmetry": 0.05}, "C4": {"Vzz_1e21_V_per_m2": 1.56, "asymmetry": 0.2}, "C5": {"Vzz_1e21_V_per_m2": 2.08, "asymmetry": 0.86}, "C6": {"Vzz_1e21_V_per_m2": -2.59, "asymmetry": 0.27}, "C7": {"Vzz_1e21_V_per_m2": -2.2, "asymmetry": 0.96}, "C8": {"Vzz_1e21_V_per_m2": 2.44, "asymmetry": 0.18}, "C9": {"Vzz_1e21_V_per_m2": -2.24, "asymmetry": 0.61}, "H1": {"Vzz_1e21_V_per_m2": 2.89, "asymmetry": 0.09, "isotope": "2H", "quadrupole_coupling_size_MHz": 0.2, "highest_NQR_line_MHz": 0.154}, "H2": {"Vzz_1e21_V_per_m2": 2.99, "asymmetry": 0.06, "isotope": "2H", "quadrupole_coupling_size_MHz": 0.206, "highest_NQR_line_MHz": 0.158}, "H3": {"Vzz_1e21_V_per_m2": 2.78, "asymmetry": 0.07, "isotope": "2H", "quadrupole_coupling_size_MHz": 0.192, "highest_NQR_line_MHz": 0.148}, "H4": {"Vzz_1e21_V_per_m2": 2.88, "asymmetry": 0.06, "isotope": "2H", "quadrupole_coupling_size_MHz": 0.199, "highest_NQR_line_MHz": 0.152}, "H5": {"Vzz_1e21_V_per_m2": 3.04, "asymmetry": 0.07, "isotope": "2H", "quadrupole_coupling_size_MHz": 0.21, "highest_NQR_line_MHz": 0.161}, "H6": {"Vzz_1e21_V_per_m2": 2.77, "asymmetry": 0.07, "isotope": "2H", "quadrupole_coupling_size_MHz": 0.192, "highest_NQR_line_MHz": 0.147}, "H7": {"Vzz_1e21_V_per_m2": 2.93, "asymmetry": 0.07, "isotope": "2H", "quadrupole_coupling_size_MHz": 0.203, "highest_NQR_line_MHz": 0.156}, "N1": {"Vzz_1e21_V_per_m2": -8.82, "asymmetry": 0.91, "Vzz_axis": "at 34° to its shortest bond (to C)", "isotope": "14N", "quadrupole_coupling_size_MHz": 4.36, "highest_NQR_line_MHz": 4.26}, "N2": {"Vzz_1e21_V_per_m2": -6.97, "asymmetry": 0.39, "Vzz_axis": "at 89° to its shortest bond (to N)", "isotope": "14N", "quadrupole_coupling_size_MHz": 3.45, "highest_NQR_line_MHz": 2.92}, "N3": {"Vzz_1e21_V_per_m2": -7.58, "asymmetry": 0.37, "Vzz_axis": "at 84° to its shortest bond (to C)", "isotope": "14N", "quadrupole_coupling_size_MHz": 3.75, "highest_NQR_line_MHz": 3.16}, "N4": {"Vzz_1e21_V_per_m2": -8.94, "asymmetry": 0.84, "Vzz_axis": "at 33° to its shortest bond (to C)", "isotope": "14N", "quadrupole_coupling_size_MHz": 4.42, "highest_NQR_line_MHz": 4.24}}}, "structure": {"cell": {"a": 6.291, "b": 6.72, "c": 9.668, "alpha": 78.58, "beta": 76.79, "gamma": 80.24}, "sites": [["C", "2i", 0.0088, 0.0233, 0.1939], ["C", "2i", 0.1557, 0.433, 0.832], ["C", "2i", 0.1902, 0.5654, 0.7031], ["C", "2i", 0.2221, 0.932, 0.1592], ["C", "2i", 0.257, 0.7933, 0.2841], ["C", "2i", 0.286, 0.0272, 0.5839], ["C", "2i", 0.301, 0.4752, 0.9102], ["C", "2i", 0.3639, 0.1828, 0.4757], ["C", "2i", 0.4251, 0.8428, 0.6062], ["H", "2i", 0.0909, 0.866, 0.8697], ["H", "2i", 0.0389, 0.3241, 0.865], ["H", "2i", 0.1148, 0.5965, 0.6099], ["H", "2i", 0.261, 0.3275, 0.457], ["H", "2i", 0.3343, 0.9589, 0.057], ["H", "2i", 0.327, 0.4055, 1.0169], ["H", "2i", 0.4047, 0.6932, 0.3027], ["N", "2i", 0.0789, 0.7963, 0.3885], ["N", "2i", 0.0728, 0.0607, 0.6674], ["N", "2i", 0.3499, 0.6749, 0.7089], ["N", "2i", 0.4192, 0.6229, 0.8358]], "relaxed_in": "r²SCAN+rVV10", "starting_structure": "a measured one from the Crystallography Open Database"}, "ground_state": {"method": "r²SCAN+rVV10", "program": "dft", "energy_above_hull_meV_per_atom": 291, "magnetic_order": "none"}, "notes_on_the_results": {"notes": ["By Löwdin's projections, N1's p orbital along the axis of Vzz holds 1.53 electrons, and the two across it 1.13 each on average; N3's p orbital along the axis of Vzz holds 1.51 electrons, and the two across it 1.13 each on average; N4's p orbital along the axis of Vzz holds 1.54 electrons, and the two across it 1.12 each on average. These counts move charge from anions to cations, so they compare only between sites with like neighbours, and to about 0.03 electron. In our tests such counts followed large changes of a gradient, but not always those of about 10%.", "Where the asymmetry is near 1, Vzz's sign and axis say little.", "The remaining notes are on the crystal's structure and ground state.", "Its volume ends 7% smaller than in the measured structure from which it began. The calculation leaves out thermal and zero-point expansion."]}, "run_times": {"this_property": ["r²SCAN+rVV10 single point with electric field gradients (40 atoms, 120 k-points): 18 s on 16 vCPUs (AMD EPYC).", "r²SCAN+rVV10 single point (40 atoms, 120 k-points): 25 s on 16 vCPUs (AMD EPYC).", "Together these used 11 vCPU-minutes."]}}